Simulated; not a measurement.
{"formula": "Ba2P2TeO9", "space_group": "P-1", "property": "point defect", "of": {"defect": "interstitial O"}, "method": {"name": "r²SCAN supercell at one k-point, searched from several starting structures in PBEsol, corrected for its size, and set against HSE06's band edges", "program": "VASP 6.6.1, with our DFT code for the band edges and the permittivity, and pydefect 0.10.1 for the correction"}, "notes": ["Charges from 0 to −2 were calculated, in a supercell of 84 atoms whose images lie 10.3 Å apart. There, at one mean-value k-point, away from Γ, VASP relaxed nine defect structures with PBEsol, and then, with r²SCAN, the best at each charge that the defect held. A relaxation stops, often at its first step in the second functional, once it is predicted to gain under 4 meV more in the first or 8 meV in the second, and that gain is counted. One that runs out of steps may have up to 50 meV left. The size correction (after Kumagai and Oba) uses a static permittivity of 8.0 to 15.3 by axis.", "Only its likeliest places were calculated, so a lower one may have been missed. Only the nearest neighbours are listed, so longer bonds may be left out. HSE06 often makes so wide a gap too narrow, by a few tenths of an eV or, in the widest, by over 2 eV, so levels may lie further from one edge or both than is given, and one just inside the true gap may be missed. The edges' error also passes into the formation energies of charged states, and of those with a shallow or localised carrier.", "The remaining notes are on the crystal's structure and ground state.", "The gap in r²SCAN is typically 20 to 30% too narrow, by our tests."], "structure": {"cell": {"a": 6.955, "b": 7.407, "c": 8.934, "alpha": 76.84, "beta": 80.1, "gamma": 75.66}, "sites": [["Ba", "2i", 0.1027, 0.3834, 0.2434], ["Ba", "2i", 0.3673, 0.8052, 0.4173], ["P", "2i", 0.1381, 0.1213, 0.6463], ["P", "2i", 0.3775, 0.5193, 0.8172], ["Te", "2i", 0.3525, 0.8883, 0.9555], ["O", "2i", 0.0366, 0.7083, 0.3494], ["O", "2i", 0.0687, 0.9352, 0.6745], ["O", "2i", 0.199, 0.5261, 0.94], ["O", "2i", 0.2767, 0.1104, 0.7763], ["O", "2i", 0.2799, 0.149, 0.4942], ["O", "2i", 0.3302, 0.5211, 0.6568], ["O", "2i", 0.3792, 0.0726, 0.0998], ["O", "2i", 0.4476, 0.6544, 0.1439], ["O", "2i", 0.4688, 0.6999, 0.8051]], "relaxed_in": "r²SCAN", "starting_structure": "a calculated one from the Materials Project"}, "values": {"host_band_gap_eV": 5.16, "stable_charges": [0, -2], "further_charges_may_be_stable": true, "transition_levels": [{"charges": "0/-2", "above_valence_band_eV": 2.69, "below_conduction_band_eV": 2.47}], "formation_energy_with_fermi_level_at_valence_band_top_eV": {"0": 1.06, "-2": 6.45}, "formation_energy_with_fermi_level_in_mid_gap_eV": 1.06, "growth_for_these_energies": {"favours_the_defect": "most", "chemical_potentials_from_elements_at_0_K_eV": {"O": -1.1}, "in_equilibrium_with": ["O₂ gas at 1000 K and 1 bar"]}, "opposite_growth": {"chemical_potentials_from_elements_at_0_K_eV": {"O": -1.65}, "in_equilibrium_with": ["elemental Te", "solid Ba₂P₂O₇ from the Materials Project"], "adds_to_formation_energy_eV": 0.55}}, "ground_state": {"method": "r²SCAN", "program": "our DFT code", "energy_above_hull_meV_per_atom": 0, "magnetic_order": "none"}, "notes_on_the_results": {"notes": ["Aligned by the mean electrostatic potential, HSE06's valence-band top lies 0.75 eV below r²SCAN's, and its conduction-band bottom 0.31 eV above r²SCAN's, whose gap is 4.10 eV with the supercell's settings. These values leave out spin–orbit coupling, which narrows the ground state's gap by 0.03 eV. Unless it is said below, a deep level stays put while those edges move, so its depth changes by that edge's shift.", "The level (0/−2) takes more than one electron at once (negative U), and there the charge −1 lies 0.33 eV higher with its hole self-trapped (and its self-interaction taken out).", "At a charge of −2, it has 1 Te at 1.79 Å. At a charge of 0, it has 1 Te at 1.79 Å.", "From its element at 0 K, whatever else that would form, it costs 1.10 eV less.", "The following capture's numbers are only for information, and aren't settled, since one of its two states is never stable. At a charge of −1 the defect can capture an electron from the conduction-band bottom, which frees 2.80 eV. The atoms then move, by 4.9 amu^½ Å in mass-weighted distance, and give 1.68 eV to phonons, so the emission peaks at 1.12 eV. Of that relaxation, 0.50 eV is the correction for the cell's size, mostly for the ions' polarisation beyond it. The motion and its forces are only those within the cell. By the forces that set off that motion, the phonons' mean energy is 61 meV, and so the Huang–Rhys factor is 27. That makes the band 0.75 eV wide at half its height in the cold, and 0.83 eV at 300 K. The two states' parabolas cross 0.19 eV up, which is the classical barrier to capture without light. Any error in HSE06's gap passes into these energies. This capture is at the level (−1/−2), 2.36 eV above the valence-band top and 2.80 eV below the conduction-band bottom. That isn't among the levels above, since the state at a charge of −1 misses being stable by 0.33 eV where it comes nearest. In that state the hole traps itself. 29% of its orbital is on one Te, with 45% in all on three O nearby. The Te's 4 bonds to O, of 1.79 to 2.49 Å, change by between −0.22 and +0.02 Å. Three other bonds of 2.39 to 2.73 Å, each between one O and one Te, shorten by between 0.17 and 0.44 Å.", "No run was made at a positive charge, since the search stops where PBEsol shows no level of the defect's own for more holes, so such a state isn't ruled out.", "With the Fermi level at the valence-band top, the formation energy is 4.09 eV at a charge of −1. By these runs that charge is never stable.", "O₂ is taken as no richer than at 1000 K and 1 bar, and all else is at 0 K. With the Fermi level less than 1.93 eV below the conduction-band bottom its energy is below zero, so it would form until it had pushed the Fermi level back."], "on_the_method": {"known_error": "This sort of defect wasn't checked systematically, but donors' levels deeper than 0.1 eV were 0.4 eV from measured ones on average, and anion vacancies' 0.6 eV; formation energies were 0.5 eV off for Schottky and Frenkel pairs, nearly all in halides, and a like calculation of neutral oxygen vacancies was 0.8 eV off."}}, "run_times": {"this_property": ["Our DFT code, r²SCAN single point (28 atoms, 24 k-points): 24 s on 4 vCPUs (AMD EPYC).", "Our DFT code, HSE06 single point with band energies (28 atoms, 18 k-points, bands at 3 k-points): 4.6 min on 16 vCPUs (AMD EPYC).", "Our DFT code, r²SCAN single point with band energies (28 atoms, 48 k-points, bands at 4 k-points): 13 s on 16 vCPUs (AMD EPYC).", "Our DFT code, r²SCAN DFPT Γ-point phonons, permittivity and Born charges with their ground state (28 atoms, 24 k-points, further k-points of its own for the field's response): 83 s on 16 vCPUs (AMD EPYC).", "pydefect, finite-size charge corrections, 11 runs: 2 to 5 s each on 4 vCPUs, summing to 31 s.", "Its runs, timed or not, include those on the perfect crystal, and any on an element, but not those behind its hull of competing phases."]}}